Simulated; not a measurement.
{"material": "amorphous SiO₂/largely crystalline HfO₂ with an oxide layer of 75% Nb and 25% Ac", "family": "dipole layers between amorphous silica and largely crystalline hafnia", "design": {"dopant": "Ac", "codopant": "Nb", "share": 75}, "added_cations_1e14_per_cm2": {"Ac": 1.81, "Nb": 5.44}, "method": "Learned potentials made this structure. NEP89 quenched the two films, and PET-MAD relaxed them, and then, with every mass set to 25 u, melted the middle of the stack at 5000 K, held it at 3200 K for 4.5 ps, cooled it to 1400 K in 9 ps and then to 100 K, and relaxed it. r²SCAN at 500 eV (PAW, Γ point, dipole correction) then relaxed it for up to 12 steps, towards 0.12 eV/Å. Atoms tagged 0 stayed where the potentials put them, and those tagged 2 moved as one body. The undoped stacks' and crystalline oxides' values were calculated beforehand in the DFT code, with the same PAW files. A threshold shift is the vacuum step of a blank, which is the same stack with a layer of HfO₂, less this stack's.", "check_against_measurements": "This method missed its check: for six elements, differences between mean shifts were 0.32 V off, where 0.25 was allowed and predicting no change gives 0.44. That supports a large change's direction, and not its size. The other quantities are unchecked. No measured shift was compared for Ac. No measured shift was compared for Nb.", "limits": "There is no silicon channel, gate metal or fixed charge, and the layer was put at the interface by hand. The potentials have no explicit long-range electrostatics. PET-MAD's energies favour large dipoles more than r²SCAN's do, so it probably exaggerates differences between layers. The slab's free faces can set its gap. The melt's height is fixed by an assumed volume for each oxide, which the added thickness mostly repeats.", "note": "This is one small glass. Its step scatters from glass to glass by 0.6 to 1.2 V, depending on the layer, so only the mean of many is a prediction. A state's shares are as the DFT code divides it among the atoms, and another division would give other shares.", "zero_of_the_shifts": "The blank only adds HfO₂ to HfO₂, which should shift nothing, yet its vacuum step lies 0.26 ± 0.05 V from that of the stack with no layer, for an unknown cause. So the zero of these shifts is unsure by about that much, and those from the blank were mostly more negative than the measured ones. This layer's mean shift is negative from the blank and positive from the stack with no layer, so the calculation doesn't show which way it moves a threshold.", "threshold_shift_of_all_cells_V": {"mean": -0.181, "standard_error": 0.074, "cells": 128, "mean_from_the_stack_with_no_layer": 0.084}, "r2SCAN": {"vacuum_step_hafnia_less_silica_eV": 0.171, "slab_gap_eV": 3.207, "highest_filled_state_shares": {"O": 0.95, "Si": 0.0, "Hf": 0.05, "Ac": 0.0, "Nb": 0.0}, "lowest_empty_state_shares": {"O": 0.6, "Si": 0.39, "Hf": 0.0, "Ac": 0.0, "Nb": 0.0}, "threshold_shift_V": -0.938, "largest_force_left_eV_per_angstrom": 0.239, "dopants": {"Ac": {"effective_coordination_number": 5.71, "oxygen_bond_angstrom": 2.532, "share_of_its_oxygens_on_Si": 0.31, "share_of_its_oxygens_on_Hf": 0.46}, "Nb": {"effective_coordination_number": 4.59, "oxygen_bond_angstrom": 1.914, "share_of_its_oxygens_on_Si": 0.17, "share_of_its_oxygens_on_Hf": 0.39}}, "Si_O_Si_bridges": 44, "oxygens_on_one_Si": 7, "O_O_bonds": 0}, "structure_from_the_learned_potentials": {"cell_angstrom": [10.5, 10.5, 30.0], "elements": "O Si Si O O Si Si O O Si O O O O O O Si Si O O O O O Si O O O O O Si O O Si Si Si O O O O O Si O Si O O Si O Si O O O O O O Si Si Si O Si O Si O O O O O Si Si Si O O O O O Hf O O O O O Hf O Hf O Hf O O O O Hf O O O O O Hf O Hf Hf O Hf O O Hf Hf O O O O Hf O O Hf O O Hf Hf O Hf Hf O Hf Hf O O O Hf O O O O Hf O Hf O O Hf Hf O O O O O O O O O O O Ac Nb O O Nb O O Nb O O Nb O Ac O Nb O O O Nb O O", "tags": "10001001011011011111001100001111101001110010110010011001110010110010011122221221212122121122222112222121121211221221121211111121211221122211111111111111111111111111111111", "positions_angstrom": [[0.406, 0.683, 11.961], [0.858, 0.258, 6.644], [0.683, 7.931, 6.296], [0.767, 7.976, 7.926], [6.845, 3.092, 12.834], [5.648, 7.048, 6.551], [1.409, 3.101, 6.709], [4.256, 1.611, 16.932], [6.904, 7.275, 5.499], [3.05, 3.6, 11.509], [5.095, 4.275, 14.825], [8.52, 2.298, 8.172], [7.713, 6.758, 11.411], [5.516, 0.198, 11.923], [2.857, 6.079, 8.016], [3.826, 2.237, 11.83], [3.781, 6.337, 12.68], [5.376, 1.366, 15.781], [8.511, 10.46, 16.154], [0.937, 8.779, 12.699], [10.346, 3.455, 6.451], [1.143, 9.414, 5.762], [1.387, 3.352, 11.623], [9.728, 0.542, 10.89], [4.306, 6.373, 5.895], [8.108, 4.556, 6.95], [7.948, 8.412, 7.583], [8.141, 2.042, 5.698], [8.252, 0.123, 11.443], [7.775, 2.658, 9.53], [9.393, 4.701, 11.326], [7.356, 8.414, 13.375], [6.829, 7.051, 12.77], [8.178, 8.204, 5.962], [6.709, 0.16, 10.837], [1.36, 10.481, 8.167], [1.685, 6.778, 5.768], [3.286, 4.146, 9.972], [6.482, 9.56, 9.632], [0.66, 10.119, 19.125], [8.206, 0.493, 6.252], [6.148, 6.028, 7.699], [0.079, 3.767, 10.767], [6.993, 0.261, 7.347], [2.508, 6.831, 11.769], [4.302, 0.97, 12.738], [1.627, 2.932, 8.296], [8.802, 3.104, 6.775], [10.072, 9.93, 9.759], [5.395, 8.51, 7.28], [6.852, 3.969, 9.201], [9.488, 2.336, 10.454], [5.247, 6.924, 12.279], [9.749, 0.4, 6.766], [2.838, 5.842, 6.422], [2.178, 4.553, 8.889], [9.01, 6.188, 10.698], [8.533, 5.963, 9.138], [6.639, 9.308, 8.015], [1.596, 1.596, 6.076], [1.363, 10.363, 13.075], [2.412, 4.269, 6.136], [10.351, 7.104, 10.972], [6.749, 1.619, 10.11], [9.667, 7.594, 5.773], [8.064, 9.692, 5.257], [1.267, 7.786, 11.451], [0.899, 9.18, 9.017], [7.376, 5.182, 8.267], [1.825, 8.687, 10.212], [0.704, 4.771, 9.593], [3.686, 4.724, 12.441], [4.46, 6.515, 22.931], [4.129, 8.264, 24.742], [2.981, 10.015, 24.316], [6.938, 4.765, 24.696], [8.386, 1.275, 20.715], [9.382, 8.268, 24.739], [6.981, 10.018, 22.737], [0.56, 4.768, 21.071], [0.317, 1.265, 23.21], [10.309, 8.114, 17.246], [5.574, 4.764, 23.218], [8.362, 4.771, 20.843], [2.984, 3.014, 24.314], [1.686, 4.77, 24.692], [6.011, 6.009, 19.017], [6.987, 6.509, 22.735], [3.197, 2.836, 19.033], [7.258, 10.082, 20.548], [4.457, 3.015, 22.923], [4.455, 10.017, 22.932], [9.708, 6.518, 22.926], [1.685, 1.265, 24.682], [9.382, 4.77, 24.743], [2.037, 10.012, 20.628], [8.639, 9.965, 18.842], [8.237, 6.515, 24.319], [5.572, 1.267, 23.221], [9.38, 1.261, 24.738], [8.235, 3.016, 24.324], [10.091, 4.614, 17.232], [1.732, 3.019, 22.73], [1.953, 2.937, 20.676], [4.431, 4.637, 19.289], [6.987, 3.015, 22.738], [6.247, 8.307, 18.302], [9.708, 3.019, 22.934], [3.139, 1.213, 20.858], [9.864, 1.263, 19.293], [9.701, 10.015, 22.921], [6.94, 8.264, 24.688], [9.829, 4.768, 19.407], [1.732, 10.012, 22.729], [1.736, 6.514, 22.73], [7.147, 3.06, 20.596], [7.261, 6.492, 20.61], [4.126, 1.269, 24.742], [4.523, 8.185, 19.422], [2.984, 6.514, 24.317], [3.062, 4.695, 20.803], [4.587, 1.31, 19.295], [1.994, 6.495, 20.626], [5.843, 10.327, 16.071], [0.571, 8.233, 20.995], [0.568, 1.275, 21.065], [0.322, 4.769, 23.215], [0.648, 6.421, 19.068], [1.688, 8.267, 24.686], [8.495, 3.116, 18.908], [3.075, 8.264, 20.933], [8.235, 10.014, 24.318], [6.938, 1.269, 24.697], [9.895, 8.268, 19.296], [5.814, 8.277, 20.987], [4.128, 4.761, 24.737], [0.321, 8.268, 23.211], [5.57, 8.266, 23.218], [7.17, 5.806, 13.789], [5.824, 1.23, 21.061], [3.844, 4.523, 17.343], [8.35, 8.303, 20.739], [3.462, 6.544, 19.146], [5.213, 6.58, 16.342], [2.176, 6.421, 16.527], [2.955, 0.044, 12.791], [10.275, 6.634, 14.98], [6.309, 0.262, 18.786], [3.49, 6.634, 14.215], [1.973, 2.491, 16.821], [0.375, 6.416, 16.66], [0.599, 2.993, 19.156], [3.614, 9.946, 19.067], [7.226, 9.763, 17.21], [9.897, 1.865, 17.176], [6.721, 2.355, 15.896], [3.619, 5.244, 15.601], [7.728, 8.003, 16.39], [8.61, 6.514, 18.953], [8.614, 3.175, 16.709], [4.734, 1.37, 14.255], [9.35, 8.857, 14.624], [8.844, 3.503, 14.94], [6.738, 6.563, 17.226], [0.831, 0.12, 14.534], [2.316, 4.009, 15.151], [7.449, 4.853, 16.763], [6.903, 3.989, 14.305], [5.76, 3.042, 19.149], [5.821, 4.748, 21.111]]}, "structure_after_r2SCAN": {"cell_angstrom": [10.5, 10.5, 30.0], "elements": "O Si Si O O Si Si O O Si O O O O O O Si Si O O O O O Si O O O O O Si O O Si Si Si O O O O O Si O Si O O Si O Si O O O O O O Si Si Si O Si O Si O O O O O Si Si Si O O O O O Hf O O O O O Hf O Hf O Hf O O O O Hf O O O O O Hf O Hf Hf O Hf O O Hf Hf O O O O Hf O O Hf O O Hf Hf O Hf Hf O Hf Hf O O O Hf O O O O Hf O Hf O O Hf Hf O O O O O O O O O O O Ac Nb O O Nb O O Nb O O Nb O Ac O Nb O O O Nb O O", "tags": "10001001011011011111001100001111101001110010110010011001110010110010011122221221212122121122222112222121121211221221121211111121211221122211111111111111111111111111111111", "positions_angstrom": [[0.284, 0.615, 11.988], [0.858, 0.258, 6.644], [0.683, 7.931, 6.296], [0.767, 7.976, 7.926], [6.521, 2.899, 12.567], [5.648, 7.048, 6.551], [1.409, 3.101, 6.709], [3.745, 0.94, 16.748], [6.904, 7.275, 5.499], [2.949, 3.467, 11.444], [4.833, 3.868, 14.679], [8.52, 2.298, 8.172], [7.441, 6.565, 11.277], [5.4, 0.089, 11.801], [2.857, 6.079, 8.016], [3.676, 2.074, 11.702], [3.527, 6.183, 12.674], [4.928, 0.774, 15.661], [8.009, 9.85, 15.99], [0.754, 8.703, 12.762], [10.346, 3.455, 6.451], [1.143, 9.414, 5.762], [1.289, 3.251, 11.529], [9.647, 0.5, 10.885], [4.306, 6.373, 5.895], [8.108, 4.556, 6.95], [7.948, 8.412, 7.583], [8.141, 2.042, 5.698], [8.173, 0.071, 11.408], [7.742, 2.631, 9.529], [9.301, 4.664, 11.27], [7.117, 8.199, 13.24], [6.529, 6.87, 12.626], [8.178, 8.204, 5.962], [6.645, 0.126, 10.795], [1.36, 10.481, 8.167], [1.685, 6.778, 5.768], [3.248, 4.093, 9.943], [6.455, 9.504, 9.609], [0.109, 9.374, 18.868], [8.206, 0.493, 6.252], [6.148, 6.028, 7.699], [-0.001, 3.746, 10.719], [6.993, 0.261, 7.347], [2.222, 6.664, 11.789], [4.128, 0.778, 12.577], [1.627, 2.932, 8.296], [8.802, 3.104, 6.775], [10.044, 9.939, 9.722], [5.395, 8.51, 7.28], [6.852, 3.969, 9.201], [9.4, 2.303, 10.447], [4.938, 6.843, 12.193], [9.749, 0.4, 6.766], [2.838, 5.842, 6.422], [2.143, 4.548, 8.89], [8.854, 6.15, 10.683], [8.537, 5.976, 9.086], [6.639, 9.308, 8.015], [1.596, 1.596, 6.076], [1.267, 10.278, 13.052], [2.412, 4.269, 6.136], [10.123, 7.126, 11.024], [6.705, 1.557, 10.014], [9.667, 7.594, 5.773], [8.064, 9.692, 5.257], [1.077, 7.731, 11.488], [0.899, 9.18, 9.017], [7.376, 5.182, 8.267], [1.706, 8.619, 10.265], [0.654, 4.771, 9.566], [3.549, 4.578, 12.394], [3.856, 5.767, 22.657], [3.526, 7.516, 24.468], [2.378, 9.266, 24.042], [6.335, 4.017, 24.421], [7.791, 0.551, 20.416], [8.779, 7.519, 24.465], [6.378, 9.27, 22.462], [-0.033, 4.056, 20.804], [-0.286, 0.517, 22.935], [9.782, 7.435, 16.991], [4.97, 4.016, 22.943], [7.766, 4.043, 20.557], [2.38, 2.266, 24.039], [1.083, 4.022, 24.418], [5.368, 5.419, 18.836], [6.384, 5.761, 22.46], [2.604, 2.154, 18.76], [6.637, 9.337, 20.223], [3.854, 2.267, 22.649], [3.852, 9.269, 22.657], [9.105, 5.77, 22.652], [1.081, 0.517, 24.408], [8.778, 4.022, 24.468], [1.501, 9.259, 20.358], [8.093, 9.26, 18.596], [7.634, 5.767, 24.045], [4.969, 0.519, 22.946], [8.776, 0.512, 24.463], [7.632, 2.268, 24.05], [9.605, 3.923, 17.002], [1.128, 2.271, 22.455], [1.365, 2.205, 20.403], [3.839, 3.916, 19.055], [6.384, 2.267, 22.464], [5.872, 7.731, 18.259], [9.104, 2.271, 22.66], [2.546, 0.481, 20.552], [9.308, 0.52, 19.046], [9.098, 9.267, 22.647], [6.337, 7.516, 24.414], [9.256, 4.04, 19.145], [1.128, 9.264, 22.455], [1.133, 5.766, 22.455], [6.552, 2.32, 20.328], [6.684, 5.79, 20.38], [3.523, 0.521, 24.468], [3.975, 7.379, 19.143], [2.38, 5.766, 24.043], [2.47, 3.96, 20.568], [3.992, 0.6, 18.976], [1.401, 5.755, 20.364], [5.311, 9.688, 15.748], [0.006, 7.495, 20.729], [-0.018, 0.522, 20.794], [-0.281, 4.021, 22.941], [0.037, 5.713, 18.803], [1.085, 7.519, 24.412], [7.886, 2.432, 18.596], [2.524, 7.502, 20.646], [7.632, 9.266, 24.044], [6.334, 0.521, 24.423], [9.32, 7.572, 19.049], [5.218, 7.523, 20.757], [3.525, 4.012, 24.462], [-0.282, 7.52, 22.937], [4.966, 7.518, 22.943], [6.826, 5.582, 13.596], [5.23, 0.47, 20.768], [3.36, 3.832, 17.052], [7.786, 7.583, 20.49], [2.828, 5.781, 18.875], [4.663, 6.064, 16.385], [1.649, 5.724, 16.299], [2.807, -0.177, 12.54], [9.777, 5.959, 14.762], [5.79, -0.309, 18.443], [3.227, 6.339, 14.219], [1.43, 1.905, 16.41], [-0.143, 5.7, 16.456], [-0.022, 2.279, 18.936], [3.124, 9.175, 18.809], [6.656, 9.127, 16.948], [9.373, 1.197, 16.914], [6.289, 1.661, 15.974], [3.224, 4.702, 15.394], [7.181, 7.383, 16.151], [7.995, 5.808, 18.657], [8.037, 2.436, 16.505], [4.462, 1.089, 14.117], [9.073, 8.294, 14.597], [8.325, 2.935, 14.74], [6.289, 5.941, 17.095], [0.965, 0.19, 14.534], [2.022, 3.48, 14.733], [6.949, 4.289, 16.477], [6.611, 3.762, 14.07], [5.168, 2.34, 18.897], [5.225, 4.004, 20.841]]}, "run_times": ["melt and quench of 2 cells with the learned potential PET-MAD, 64 runs (170 atoms): 3,037 to 6,193 s each on 4 vCPUs (AMD EPYC, Intel Xeon).", "r²SCAN relaxation, 128 runs (170 atoms): 350 to 2,711 s each on 16 vCPUs (AMD EPYC, Intel Xeon).", "HSE06 single point, 4 runs (170 atoms): 1,071 to 3,193 s each on 16 vCPUs (AMD EPYC, Intel Xeon)."]}